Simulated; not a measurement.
{"formula": "Ag2InAsS4", "space_group": "P1", "property": "dielectric response", "method": {"name": "r²SCAN perturbation theory, at 0 K", "program": "dft", "known_error": "In our tests against measurements, in r²SCAN, electronic permittivities over 5, in transition metals' compounds, were typically 16% too high (12 crystals), and static ones under 20 in those compounds were 13% off (10, mostly measured at room temperature)."}, "notes": ["In our tests on crystals that have gaps under 1.5 eV and no Pb or Bi, the electronic permittivity was up to 40% off.", "The indices and the reflectance, at normal incidence, hold well below the gap and above the vibrations, and the polarisability is by Clausius and Mossotti's relation. A single permittivity is a mean over directions, and the single index and the reflectance follow from the mean electronic permittivity. The principal indices are listed lowest first, and the birefringence is their spread.", "Tensors have x along a and y in the plane of a and b, and a Born tensor is that of the atom at its site's listed position, with a row for each direction of the field. An element's sites are numbered in the structure's order.", "The listed frequencies are harmonic, at Γ and transverse, with each degenerate set given once. Stability away from Γ wasn't calculated.", "The static permittivity is for a cell that keeps its shape, so it leaves out any part from a piezoelectric strain.", "The remaining notes are on the crystal's structure and ground state.", "r²SCAN puts Cu's and Ag's filled d levels too high, so such a compound's gap is typically 0.6 to 1.1 eV too narrow, and can close."], "caution": "Some of these results are doubtful; see the notes after them.", "values": {"static_permittivity": 18.3, "electronic_permittivity": 9.54, "ionic_permittivity": 8.8, "refractive_index": 3.09, "principal_refractive_indices": [3.007, 3.071, 3.188], "birefringence": 0.181, "reflectance_below_the_gap": 0.261, "electronic_polarisability_Å3_per_formula_unit": 29.7, "static_permittivity_tensor": [[18.0, 0.2, 0.7], [0.2, 16.4, 1.8], [0.7, 1.8, 20.7]], "electronic_permittivity_tensor": [[9.12, -0.15, 0.24], [-0.15, 9.57, -0.27], [0.24, -0.27, 9.94]], "born_charges_e": [{"site": "Ag1", "mean": 1.17, "tensor": [[1.3, -0.01, 0.2], [-0.11, 1.18, 0.18], [0.14, 0.16, 1.03]]}, {"site": "Ag2", "mean": 1.36, "tensor": [[1.46, -0.06, 0.07], [0.05, 1.37, -0.06], [-0.06, 0.13, 1.25]]}, {"site": "In", "mean": 3.67, "tensor": [[3.69, 0.19, -0.05], [-0.12, 3.19, -0.33], [-0.27, -0.18, 4.15]]}, {"site": "As", "mean": 2.55, "tensor": [[2.31, -0.18, 0.24], [-0.13, 2.09, 0.27], [0.45, 0.22, 3.26]]}, {"site": "S1", "mean": -1.91, "tensor": [[-1.97, 0.06, 0.47], [0.26, -1.68, -0.17], [0.56, -0.04, -2.08]]}, {"site": "S2", "mean": -2.38, "tensor": [[-2.35, 0.02, -0.1], [0.22, -2.63, 0.43], [0.18, 0.19, -2.16]]}, {"site": "S3", "mean": -1.91, "tensor": [[-1.98, 0.22, -0.24], [-0.11, -1.55, 0.48], [-0.19, 0.46, -2.2]]}, {"site": "S4", "mean": -2.56, "tensor": [[-2.45, -0.24, -0.57], [-0.06, -1.98, -0.8], [-0.82, -0.94, -3.25]]}], "infrared_active_frequencies_cm-1": [41, 51, 56, 60, 70, 83, 97, 110, 138, 146, 152, 170, 198, 208, 243, 249, 252, 289, 301, 316, 341], "permittivity_that_each_adds": [0.6, 0.09, 0.57, 0.2, 0.37, 0.62, 0.52, 0.28, 0.42, 1.04, 0.3, 0.89, 0.74, 0.22, 0.33, 0.39, 0.25, 0.51, 0.35, 0.08, 0.04], "other_optical_frequencies_cm-1": [], "highest_polar_longitudinal_frequency_cm-1": 346}, "structure": {"cell": {"a": 4.104, "b": 6.75, "c": 6.445, "alpha": 82.16, "beta": 72.65, "gamma": 92.71}, "sites": [["Ag", "1a", 0, 0, 0], ["Ag", "1a", 0.2006, 0.7935, 0.5744], ["In", "1a", 0.501, 0.4928, 0.0589], ["As", "1a", 0.7913, 0.2636, 0.5277], ["S", "1a", 0.2399, 0.1362, 0.2927], ["S", "1a", 0.5733, 0.8304, 0.8388], ["S", "1a", 0.8697, 0.5737, 0.3101], ["S", "1a", 1.0244, 0.3683, 0.7815]], "relaxed_in": "r²SCAN", "starting_structure": "a calculated one from the Alexandria database"}, "ground_state": {"method": "r²SCAN", "program": "dft", "energy_above_hull_meV_per_atom": 67, "magnetic_order": "none"}, "notes_on_the_results": {"notes": ["The k-mesh may be coarse for the vibrations. It wasn't refined further, since a small error in their forces would change the static permittivity by under 4%.", "The least direct gap is only 1.01 eV in r²SCAN, whose gaps are usually too narrow, so the electronic permittivity and the figures that grow with it may be too large. In our tests r²SCAN's ε∞ was 7% above measurement in GaAs, but 29% in Cu₂O, whose band edge has d states.", "Of the 8.80 that the ions add to the mean permittivity, 1.04 comes from the vibration at 146 cm⁻¹ (kinetic energy 47% S, 37% In and 12% As), 0.89 from that at 170 cm⁻¹ (75% S and 19% As) and 0.74 from that at 198 cm⁻¹ (90% S). The lowest vibration that adds 0.1 or more is at 41 cm⁻¹ (63% Ag, 16% In and 12% S), and adds 0.60. The polar vibrations' mean frequency, weighted by what each adds and taken over inverse squares, is 92 cm⁻¹.", "The lowest optical vibration's kinetic energy is 63% Ag, 16% In and 12% S, and the highest one's 83% S and 15% As.", "The remaining notes are on the crystal's structure and ground state.", "The crystal's relaxation moved far from the starting structure."]}, "run_times": {"this_property": ["r²SCAN DFPT Γ-point phonons, permittivity and Born charges with their ground state (8 atoms, 160 k-points, further k-points of its own for the field's response): 3.1 min on 16 vCPUs (Intel Xeon)."]}}